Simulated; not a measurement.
{"formula": "Mg2Al3MoS8", "space_group": "R-3m", "property": "magnetic ordering temperature, exchange couplings and magnons", "method": {"name": "r²SCAN fit to collinear orders' energies, with a classical Monte Carlo", "program": "The DFT code and UppASD 6.0.2", "known_error": "On insulators in our tests, it came within a quarter of the measured ordering temperature for 8 of 17, and was mostly too high."}, "notes": ["The couplings are from the energies of collinear orders, with the relaxed crystal held. 6 runs were made, in cells of up to 28 atoms. The k-meshes have 24 to 25 points.", "The magnons are from linear spin-wave theory without anisotropy.", "The Curie–Weiss temperature is much rougher than an ordering temperature, and can have the wrong sign where couplings compete.", "A coupling's neighbours are the number of such pairs that an atom of its first site has, on average.", "With the same couplings, quantum spins S would have mean-field and Curie–Weiss temperatures (S + 1)/S times as large as these classical ones.", "The remaining notes are on the crystal's structure and ground state.", "r²SCAN can choose the wrong magnetic order, or give one to a crystal that really has none."], "caution": "The crystal's structure or ground state is in some doubt; see the notes after the results.", "values": {"neel_temperature_K": 39, "mean_field_temperature_K": 65, "curie_weiss_temperature_K": -105, "model_keeps_the_order": true, "magnon_bandwidth_meV": 15, "fastest_magnon_speed_km_per_s": 13, "slowest_magnon_speed_km_per_s": 3.5, "mean_spins_with_what_they_induce_μB": {"Mo": 3.0}, "chief_couplings": [{"pair": "Mo–Mo", "distance_Å": 7.21, "neighbours": 6, "spins": "parallel", "J_meV": -0.87}, {"pair": "Mo–Mo", "distance_Å": 7.3, "neighbours": 6, "spins": "opposed", "J_meV": -3.66}]}, "structure": {"cell": {"a": 7.205, "c": 18.006}, "sites": [["Mg", "6c", 0, 0, 0.3735], ["Al", "9d", 0.5, 0, 0.5], ["Mo", "3a", 0, 0, 0], ["S", "6c", 0, 0, 0.2381], ["S", "18h", 0.1527, 0.8473, 0.0901]], "relaxed_in": "r²SCAN", "starting_structure": "a calculated one from the Alexandria database"}, "ground_state": {"method": "r²SCAN", "program": "dft", "energy_above_hull_meV_per_atom": 61, "magnetic_order": "antiferromagnetic"}, "notes_on_the_results": {"notes": ["They are fitted to E = −Σ J e·e over pairs of unit vectors, so a positive J favours parallel spins. There are 2 couplings, out to 7.3 Å, which take in those of longer bonds. The fit misses the energies by 0.05 meV per spin, where those energies span 22 meV per spin.", "All of one atom's couplings add up to: Mo +16.7 meV. In such a sum each counts as positive where it favours this order. In the model, parallel spins lie 22 meV per spin above this order, with the structure held.", "In the model this order is stable against every small turn, so no spiral, canting or other order lies lower.", "The remaining notes are on the crystal's structure and ground state.", "Without a U, the gap in r²SCAN of a compound with moments on an open d shell can be several times too narrow."]}, "run_times": {"this_property": ["r²SCAN single point, 2 runs (28 atoms, 25 k-points, spin-polarised): 16 to 18 s each on 4 vCPUs (AMD EPYC).", "r²SCAN single point, 4 runs (28 atoms, 24 k-points, spin-polarised): 9 to 10 s each on 16 vCPUs (AMD EPYC), summing to 37 s.", "UppASD, classical Heisenberg Monte Carlo temperature scan with the model's ground state and spin waves (2 spins and 12 couplings per cell, supercells of some thousands of spins): 23 s on 16 vCPUs (AMD EPYC).", "Together these used 18 vCPU-minutes."]}}